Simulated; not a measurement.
{"material": "amorphous Si₆₄N₃₆ at 2.738 g/cm³", "family": "covalent amorphous films", "design": {"base": "Si", "second": "N", "second_percent": 36, "third": null, "third_percent": 0, "fourth": null, "fourth_percent": 0, "packing": 102}, "nominal_atomic_percent": {"N": 36.0, "Si": 64.0}, "method": "Learned potentials (NEPs) cooled 6 melts of about 100 atoms (starting temperature 3100 to 3600 K) at 5.7 to 24 K/ps, at the design's density. Of several coolings of each, the amorphous one of lowest energy was annealed by the learned potential PET-MAD. The amorphous ones were 6 from NEP89. r²SCAN+rVV10 then relaxed each glass's atoms at 0 K. Springs hindered gas molecules from forming while it was hot, and where there is Si they also hinder any O from bonding to C or H. The density is an input. So fast a quench leaves far more dangling bonds than a real film has, and the composition may really crystallise or unmix. VASP then calculated the cells in r²SCAN+rVV10 at one k-point, without spin. A cell counts as relaxed if no force is over 0.15 eV/Å. A learned potential proposes how the ions follow a strain or a field, and directions in which it slides are pinned. That can leave one cell's modulus a fifth too high. The moduli are Voigt's averages, an upper bound. Neighbours are counted within 0.4 Å of the sum of their covalent radii but not across four-membered rings, and their means are over the atoms other than hydrogen. The mean bond length averages each kind of bond's median, and leaves out bonds to hydrogen. The formation energy is from the elements' crystals and molecules, whose runs had their own cutoff and k-meshes, with no correction. The electrons' responses are plain r²SCAN's. The spectrum is of independent electrons on a finer mesh, with the empty bands raised by HSE06's shift. The index is at 633 nm, from ε∞ in a finite field, with that spectrum's dispersion. A defect's absorption can pull a cell's index below √ε∞.", "check_against_measurements": {"summary": "Against measurements on deposited films, at their measured densities, this method's mean error, and its root-mean-square error in a change, were: Young's modulus 15% high and 31% (9 cases, and 4 with no value); index 31% high and 76% (10 cases, and 7 with no value); dielectric constant κ 4% low and 23% (13 cases, and 1 with no value). Over amorphous materials of all sorts, they were 1% high and 2% for 50 bond lengths, and 1% high and 13% for 53 coordination numbers. The index did no better than predicting no change. No formation energy or thermal conductivity was compared.", "properties": {"Young's modulus": {"bar": "missed, with an error in a change of 31%, against a bar of 22% and 143% for predicting no change", "least_change_taken_as_resolved": "37%"}, "dielectric constant κ": {"bar": "missed, with an error in a change of 23%, against a bar of 15% and 40% for predicting no change", "least_change_taken_as_resolved": "27%"}, "mean bond length": {"bar": "missed, with an error in a change of 2.7% among films, against a bar of 2% and 22% for predicting no change", "least_change_taken_as_resolved": "4%"}, "mean coordination number": {"bar": "missed, with an error in a change of 13% (15% among films), against a bar of 10% and 69% for predicting no change", "least_change_taken_as_resolved": "17%"}}, "failed": {"refractive index": "an error in a change of 76%, against a bar of 3.5% and 18% for predicting no change"}}, "caution": "Some of these results are doubtful; see the notes after them.", "density_g_per_cm3": {"mean": 2.738, "standard_error": 0.0, "cells": 6}, "youngs_modulus_gpa": {"mean": 179.368, "standard_error": 3.382, "cells": 6}, "refractive_index": {"mean": 3.057, "standard_error": 0.088, "cells": 3}, "static_dielectric_constant": {"mean": 13.698, "standard_error": 0.265, "cells": 3}, "mean_coordination": {"mean": 3.64, "standard_error": 0.009, "cells": 6}, "mean_bond_length_angstrom": {"mean": 1.993, "standard_error": 0.003, "cells": 6}, "formation_energy_ev_per_atom": {"mean": -0.516, "standard_error": 0.006, "cells": 6}, "pressure_gpa": {"mean": 0.856, "standard_error": 0.835, "cells": 6}, "reuss_lower_bound_on_youngs_modulus_gpa": 175.997, "neighbours": {"N": {"Si": {"number": 3.005, "median_distance_angstrom": 1.751}}, "Si": {"N": {"number": 1.69, "median_distance_angstrom": 1.751}, "Si": {"number": 2.307, "median_distance_angstrom": 2.347}}}, "notes_on_the_results": {"remarks": ["Cell 3 gave no response to a field. Its ε∞ was very uneven or far too large, as a level in the gap can make it, and is left out.", "Cell 4's response to a field is kept, but is doubtful. Its gap in r²SCAN is under 0.25 eV on the spectrum's finer mesh, and defect levels often inflate such a cell's ε∞, which here is 9.3.", "Where a cell's gap on that mesh is over 0.25 eV, ε∞ is 9.6, 10.2.", "HSE06's highest filled and lowest empty levels at Γ, which may be a defect's, lie 0.91, 0.74, 0.34, 0.79 eV apart in the cells. It puts the six levels on each side of the gap 0.43 eV further apart, on average, than r²SCAN does.", "The cells' own indices are 3.175, 3.112, 2.889.", "These cells' mean spectrum absorbs at the index's wavelength (α is about 100,000 cm⁻¹), so that figure is the real part."]}, "run_times": ["melt and quenches on learned NEPs in LAMMPS, and an anneal on PET-MAD-S 1.6, 6 runs (100 atoms): 2,907 to 4,943 s each on 4 vCPUs (AMD EPYC, Intel Xeon).", "r²SCAN+rVV10 relaxation in VASP, 6 runs (100 atoms): 322 to 1,342 s each on 16 vCPUs (AMD EPYC, Intel Xeon).", "r²SCAN response to a field in VASP, 4 runs (100 atoms): 1,387 to 5,710 s each on 16 vCPUs (AMD EPYC, Intel Xeon).", "r²SCAN+rVV10 force constants in VASP, 4 runs (100 atoms): 478 to 1,038 s each on 16 vCPUs (AMD EPYC).", "r²SCAN+rVV10 elastic constants in VASP, 6 runs (100 atoms): 692 to 1,245 s each on 16 vCPUs (AMD EPYC).", "HSE06 levels in VASP, 4 runs (100 atoms): 97 to 225 s each on 16 vCPUs (AMD EPYC, Intel Xeon).", "r²SCAN optical spectrum in VASP, 4 runs (100 atoms): 484 to 683 s each on 16 vCPUs (AMD EPYC)."]}